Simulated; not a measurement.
{"formula": "TaRhGe", "space_group": "Pnma", "property": "orbital make-up of the electronic states", "method": {"name": "r²SCAN, with Löwdin's projections of the states", "program": "our DFT code", "known_error": "In our tests on 61 crystals, our DFT code and VASP agreed within 0.05 eV on a centre and 1 point on a share nine times in ten, but another choice of orbitals often changes a share by 10 to 60% of itself, and typically moves a centre by 0.1 eV, or by 0.3 for an early metal's d and 0.7 for a metal's p."}, "notes": ["Our DFT code projects the states on free atoms' orbitals, made orthogonal by Löwdin's method, and our own script averages over energy, so counts and shares are approximate.", "A shell's centre is the mean energy of the middle 80% of its filled states, over all its element's atoms, and its marks are the means around their 10% and 90% points. Its count includes its share of the bonds, so a formally empty shell has one too.", "Energies are from the Fermi level, and states are counted down to −12 eV, or −17 for Ta 5d, Ge 4s and Ge 4p. A shell may have gaps between its marks, so its centre is a mean and needn't be a level. Weight in a distant band can pull a mark far out, and the centre too.", "Densities of states are of both spins, and are converged to about 5%, except beside narrow peaks and in dips. Those at the Fermi level are averaged over about 0.1 eV, so beside a steep edge they take in its tail.", "The rest of the states lies in shells that aren't named, such as most elements' outer s, or in no orbital, as between the atoms. Most metals' empty p shells aren't projected on, so their neighbours' counts and shares take in part of that weight.", "These states are calculated without spin–orbit coupling, which would split Ta 5d.", "The remaining notes are on the crystal's structure and ground state.", "A real form can lie above another if it is made at high pressure or temperature. DFT can also misrank two forms, as r²SCAN puts rutile above anatase, and hcp Co above bcc."], "values": {"filled_shells": {"Ta 5d": {"electrons_per_atom": 4.0, "centre_eV": -2.75, "lower_mark_eV": -6.7, "upper_mark_eV": -0.6}, "Rh 4d": {"electrons_per_atom": 8.3, "centre_eV": -3.25, "lower_mark_eV": -5.6, "upper_mark_eV": -1.1}, "Ge 4s": {"electrons_per_atom": 1.3, "centre_eV": -10.17, "lower_mark_eV": -11.2, "upper_mark_eV": -5.9}, "Ge 4p": {"electrons_per_atom": 3.0, "centre_eV": -4.33, "lower_mark_eV": -6.5, "upper_mark_eV": -1.4}}, "states_at_the_fermi_level_per_eV_per_atom": 0.17, "mean_states_per_eV_per_atom_in_ranges_from_the_fermi_level": {"−1.5 to 0 eV": 0.62, "−0.3 to 0 eV": 0.35, "0 to 0.3 eV": 0.14, "0 to 1.5 eV": 0.5}, "shares_at_the_fermi_level_percent": {"Ta 5d": 47, "Rh 4d": 41, "Ge 4p": 8, "the rest": 3}, "states_at_the_fermi_level_per_eV_per_atom_of_its_element": {"Ta 5d": 0.24, "Rh 4d": 0.21, "Ge 4s": 0.002, "Ge 4p": 0.039}}, "structure": {"cell": {"a": 6.432, "b": 3.827, "c": 7.426}, "sites": [["Ta", "4c", 0.0279, 0.25, 0.1777], ["Rh", "4c", 0.1436, 0.25, 0.5632], ["Ge", "4c", 0.26, 0.25, 0.8759]], "relaxed_in": "r²SCAN", "starting_structure": "a calculated one from the Materials Project"}, "ground_state": {"method": "r²SCAN", "program": "our DFT code", "energy_above_hull_meV_per_atom": 27, "magnetic_order": "none"}, "notes_on_the_results": {"notes": ["Within 1.5 eV of the Fermi level the density of states, per eV and atom and averaged over about 0.1 eV, is highest (0.84) at +1.05 eV. It stays above half of that from +0.33 to +1.28 eV. Within 1.5 eV of the Fermi level it is lowest (0.12) at +0.10 eV.", "The remaining notes are on the crystal's structure and ground state.", "The crystal lies 27 meV per atom above another structure of this formula, one built by analogy with a form of TaRhSn, in space group F-43m."]}, "run_times": {"this_property": ["Our DFT code, r²SCAN single point with density of states (12 atoms, 270 k-points, 1,530-point k-mesh for the density of states): 26 s on 16 vCPUs (AMD EPYC)."]}}